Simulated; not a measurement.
{"film": "amorphous InGaZnO₄", "defect": "one H in an oxygen vacancy", "method": "Plane-wave PAW DFT in VASP 6.6.1, with the potentials In_d, Ga_d_GW, Zn, O and H, at 450 eV, in a periodic amorphous cell of about 72 metal atoms, made self-consistent at the one k-point (¼, ¼, ¼). Each run begins with a rough one in PBEsol, which in a charged cell gives a BRMIX warning, as it starts from neutral atoms. Every run is a single point at a structure that r²SCAN relaxed in our DFT code, in a cell that a learned potential had quenched. A defect's structure is a minimum from a search about one site. It needn't be the lowest there, nor its charge the stable one. The cell has one defect for about 100 O, and a uniform background cancels any charge. Its O are matched to the perfect film's by the least movement, which also names any vacant site, and a distance from the defect is from the nearest of that site and its H. r²SCAN and LAK are meta-GGAs, and HSE06 is a screened hybrid. A shift is a core electron's binding energy, as XPS sees it, less its element's mean in the perfect cell. An initial-state shift has no hole, and is that of the depth of r²SCAN's 1s level, for the metals too. A shift with the hole comes from the cost in total energy of taking an electron from one atom's O 1s, In 3d, Ga 2p or Zn 2p shell and out of the cell, while the valence electrons relax, without spin, and the atoms and the other core electrons are held. That cost less the 1s level's depth is set against its mean over eight O, or two atoms of that metal, drawn at random from the perfect cell, and the difference is added to the initial-state shift. A defect's cell is aligned with the perfect one on the levels of the half of the atoms that lie furthest from the defect. The atoms described are any hydroxyl's O, the nearest metal to any H on metal and, where electrons are trapped, the nearby metal or pair of metals whose spheres gain most s electrons in r²SCAN. Beside an H, those must also match the metals that hold the electrons in our DFT code. If that leaves no O or no metal, the most changed one is added, which is that within 4 Å whose 1s level the defect moves most, up or down. In, Ga and Zn count as bonded to O within 2.65, 2.35 and 2.5 Å, and to H within 2.45, 2.2 and 2.25, and H to O within 1.3.", "film's_making": "The film is modelled by 8 cubic, periodic and stoichiometric cells of 168 atoms, with no surface and no hydrogen of their own. A learned potential cooled each from a melt, at 10 K/ps from 1,900 to 700 K, at no pressure. r²SCAN relaxed the cells to zero pressure, though a cube keeps a shear stress of about 1 GPa, and aged them: it put a vacancy (neutral, and +2) or a proton at each O, or a hydride beside each metal atom, relaxed, undid that and relaxed again, and kept any form that was over 0.04 eV lower with no O–O or metal–metal bond. A wider search can still find lower ones. A sputtered or ALD film isn't made so, and its structure may differ.", "known_errors": "An initial-state shift can have the wrong sign beside a defect: in our first 450 or so defects, r²SCAN's hole added 0.4 to 1.0 eV at a hydroxyl, and took 0.3 to 1.0 eV from a metal with trapped electrons, 0.2 ± 0.1 from a hydride's metal and 0.1 ± 0.2 from an O beside a vacancy. Beside a charged defect that was alone, with no free carriers, the shifts would be roughly 0.2 eV higher for each positive charge and lower for each negative one, which can be 100% of them, and that isn't added. The few drawn atoms leave the zero of the shifts with a hole unsure by about 0.04 eV, or 8% of a shift of 0.5 eV. In five defects' cells, a cutoff of 600 eV or four k-points moved r²SCAN's shifts by at most 0.01 eV, or 2% of their mean size. Between gases, such shifts were within about 5% of those of PySCF with all electrons, though each metal had only two or three gases. No larger cell was tried, and no second code has repeated a film.", "lab_check": "Against hydroxyls' measured O 1s shifts in eight crystalline hydroxides and oxyhydroxides, r²SCAN's were 14% (0.16 eV) off on average, mostly too small, which passes our bar of 25%. LAK's and HSE06's were 12% off. In amorphous InGaZnO₄, ZnGa₂O₄ and ZnAl₂O₄, seven separations of O 1s from a metal's line, less the same in that metal's own oxide, were 92% (0.23 eV) off in r²SCAN, which misses that bar, though the sources themselves scatter by 0.1 to 0.3 eV. The shifts of metal–metal bonds in GaSe and InSe had the right sign and were 33% too small, but are too few for a test. No shift at a vacancy or a hydride was checked.", "series": "XPS shifts: single H atoms in oxygen vacancies in amorphous InGaZnO₄", "cell": {"name": "cell 1, site 97, from a later search", "atoms_with_no_defect": "In24 Ga24 Zn24 O96", "side_Å": 12.93, "film's_density_g/cm³": 5.84}, "charge": "−1", "hydrogen_is": "H on metal", "metals_about_the_vacant_site_in_the_perfect_film": "InGa2Zn", "atoms_within_4_Å_of_the_defect_or_described_below,_by_their_numbers_in_this_cell,_xyz_in_Å": "the vacant site: 0.12 0.64 -0.79; H 167: 0.00 0.00 0.00; Ga 30: 1.23 0.95 -1.82; Ga 32: 0.73 -1.06 0.89; Zn 66: -0.65 2.12 -0.41; In 6: -1.33 -0.19 -2.53; O 74: 2.55 0.94 -0.43; O 104: 0.80 -0.68 -2.83; O 152: -1.94 1.46 0.98; O 134: 1.49 0.06 2.19; O 146: -0.57 -2.06 1.69; O 128: 1.85 -2.04 -0.21; Ga 45: 1.97 1.58 1.21; O 103: -1.07 -2.08 -1.54; O 90: 1.02 3.04 0.62; Zn 57: 0.83 -2.55 -1.76; O 141: -3.15 0.34 -1.62; In 1: -1.80 -2.89 0.19; Ga 28: -3.39 0.55 0.26; O 80: 2.51 1.51 -3.15; O 148: -1.73 3.58 -1.13; O 142: -1.31 1.40 -3.92; O 164: -3.49 -1.42 0.36; O 149: 1.14 4.13 -2.20", "about_this_form": ["A wider search in r²SCAN has since found a lower form at this site and charge.", "In r²SCAN this form's highest filled level lies over the conduction edge or within 0.3 eV of it, so in a larger cell the band may take its electrons.", "The perfect film here is a lower form of the cell, to which the search for this defect led, though the drawn atoms are the first form's.", "Its H is bonded as at charge +1, and metals nearby trap the two further electrons. Except in Ga-rich films with no In, such forms nearly always lie over their site's form at +1 in HSE06, even with the Fermi level at the conduction edge."], "atoms": [{"line": "O 1s of atom 128", "is": "the most changed O within 4 Å", "neighbours_(and_how_many_O_each_metal_has)": "Ga at 1.86 Å (3 O), Ga at 1.88 Å (5 O), Zn at 1.92 Å (5 O)", "from_the_defect_Å": 2.76, "in_the_perfect_film": "Ga at 1.91 Å (4 O), Ga at 1.97 Å (5 O), Zn at 2.02 Å (5 O), Ga at 2.04 Å (6 O)", "moved_from_there_Å": 0.73, "initial-state_shift_in_r²SCAN_eV": -0.38, "of_which_the_change_from_the_perfect_film_eV": -0.55, "shift_with_the_hole_eV": {"r²SCAN": -0.2, "LAK": -0.2, "HSE06": -0.23}}, {"line": "Ga 2p of atom 32", "is": "the nearest metal to an H on metal", "neighbours": "O at 1.83, 1.86 and 1.88 Å; H at 1.56 Å; nearest metal Ga at 2.93 Å", "from_the_defect_Å": 1.56, "in_the_perfect_film": "O at 1.80, 1.86, 1.91 and 1.92 Å; nearest metal Ga at 2.93 Å", "moved_from_there_Å": 0.61, "initial-state_shift_in_r²SCAN_eV": -0.44, "of_which_the_change_from_the_perfect_film_eV": -0.59, "shift_with_the_hole_eV": {"r²SCAN": -0.63, "LAK": -0.67, "HSE06": -0.67}}, {"line": "Ga 2p of atom 30", "is": "a metal with a share of the trapped electrons", "neighbours": "O at 1.92, 1.93 and 1.97 Å; nearest metal Zn at 2.63 Å", "from_the_defect_Å": 1.55, "in_the_perfect_film": "O at 1.90, 1.92, 1.93, 2.04, 2.11 and 2.21 Å; nearest metal Ga at 2.93 Å", "moved_from_there_Å": 1.0, "s_electrons_gained_in_r²SCAN": 0.19, "initial-state_shift_in_r²SCAN_eV": 0.13, "of_which_the_change_from_the_perfect_film_eV": -0.05, "shift_with_the_hole_eV": {"r²SCAN": -0.48, "LAK": -0.47, "HSE06": -0.51}}], "other_atoms_within_4_Å": {"columns": "the atom (and its neighbours), its distance from the defect in Å, its initial-state shift in r²SCAN, and the change in that from the perfect film, in eV", "rows": ["Zn 66 (3 O, was 4 O) 1.71 0.49 0.53", "In 6 (5 O, was 6 O) 2.41 0.04 0.29", "O 74 (Ga3) 2.48 -0.13 -0.06", "O 104 (In2GaZn) 2.52 0.09 0.29", "O 152 (InGaZn) 2.62 -0.36 -0.09", "O 134 (InGa2) 2.65 0.24 0.00", "O 146 (InGaZn) 2.73 -0.38 -0.21", "Ga 45 (4 O) 2.80 0.03 0.08", "O 103 (In2Zn) 2.80 -0.57 0.06", "O 90 (InGaZn2) 2.92 0.58 -0.01", "Zn 57 (5 O) 3.21 -0.16 -0.05", "O 141 (In3Ga) 3.38 -0.11 0.06", "In 1 (5 O) 3.41 -0.40 0.06", "Ga 28 (5 O) 3.44 0.02 -0.04", "O 80 (InGa2) 3.47 0.28 0.10", "O 148 (InGaZn) 3.49 -0.38 -0.17", "O 142 (InGaZn) 3.53 -0.18 -0.06", "O 164 (In2GaZn) 3.78 0.10 -0.03", "O 149 (InGa2) 3.89 0.45 -0.07"]}, "initial-state_shifts_in_r²SCAN_of_the_cell's_95_O": {"mean_change_from_the_perfect_film_of_the_14_within_4_Å_eV": -0.05, "greatest_eV": {"here": 0.89, "at_the_same_sites_in_the_perfect_film": 0.89}, "number_over_+0.8_eV": {"here": 1, "at_the_same_sites_in_the_perfect_film": 1}}, "rough_addition_to_the_shifts_beside_the_defect_if_it_were_alone,_with_no_background_or_free_carriers,_as_a_point_charge_in_the_film's_calculated_static_permittivity_eV": -0.2, "mean_seconds_for_one_hole_on_16_vCPUs,_with_the_last_two_starting_from_r²SCAN's_orbitals": {"the start in PBEsol": 256, "r²SCAN": 448, "LAK": 487, "HSE06": 2673}, "run_times": ["r²SCAN ground state, with core levels and field gradients, in VASP, 2 runs (168 atoms): 633 to 704 s each on 16 vCPUs (AMD EPYC, Intel Xeon).", "single points with a core hole in r²SCAN, then LAK, then HSE06, in VASP, 3 runs (168 atoms): 3,453 to 4,079 s each on 16 vCPUs (AMD EPYC, Intel Xeon).", "LAK ground state, with core levels and field gradients, in VASP (168 atoms): 825 s on 16 vCPUs (Intel Xeon).", "HSE06 ground state, with core levels and field gradients, in VASP (168 atoms): 2,901 s on 16 vCPUs (Intel Xeon)."]}